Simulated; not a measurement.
{"material": "amorphous La₀.₇Ti₀.₃O₁N₀.₄₃ on GaN", "family": "amorphous insulators on GaN and silicon carbide", "design": {"channel": "GaN", "host": "La", "guest": "Ti", "share": 0.3, "nitrogen": 0.3}, "what": "one periodic stack of amorphous La₀.₇Ti₀.₃O₁N₀.₄₃ and GaN(0001), with two interfaces", "formula": "Ga120La28Ti12H18N140O45", "method": "Quenched from the melt with the learned potential PET-MAD, and partly relaxed in r²SCAN with the channel's inner planes held. The barriers use this stack's line-up, HSE06 edges for the channel, and dielectric-dependent PBE0 edges for the vibrating glass. The channel is two mirrored halves, whose backs are capped with hydrogen and face each other across a gap.", "check_against_measurements": {"summary": "Barriers for holes were compared with 18 photoemission values from three groups, mostly of simple oxides on GaN. A change of insulator within one group's values was 0.63 eV off, against 1.03 eV for predicting no change, but among the metal oxides alone it was hardly better than predicting no change. Barriers for electrons failed the same check (1.6 eV off, no better than no change), and oxynitrides, the interface's own dipole and the other properties are unchecked.", "properties": {"barrier for holes": {"bar": "missed, with an error in a change of 0.63 eV, where 0.5 was allowed and predicting no change gives 1.03", "least_change_taken_as_resolved": "0.65 eV"}}, "failed": {"barrier for electrons": "an error in a change of 1.63 eV, against a bar of 0.50 and 1.60 for predicting no change"}}, "known_limit": "Against 12 measured cases on GaN and SiC, ten of this method's conduction edges were within about 0.8 eV, as often high as low. MgO's was about 3 eV too low, and that of an oxide of Al and Ti 1.5 eV too high. So a change in the barrier for electrons between insulators was no better than predicting none.", "caveats": ["By our own rule, a cell is partly crystallised if its cations' strongest Bragg peak is over half a perfect crystal's. Glassy ones have 0.15 to 0.4 of it, and some lie between.", "The hybrid's gaps of these glasses can miss those of real films by about 2 eV either way. Silica's is 9.9 eV against a measured 8.9 (Afanas'ev and Stesmans, 2000), and MgO's barriers on GaN are 2.3 eV for holes and 0.1 for electrons, against a measured 1.2 and 2.8 (Supardan and colleagues, 2019)."], "against_photoemission": "This very pair wasn't compared. In the check's La₂O₃ on GaN, the barrier for holes is 0.97 eV below one group's measured value. Nitrogen moves the valence edge, and this design may miss by another amount.", "quench_ps": 13.8, "partly_crystallised": false, "strongest_bragg_peak_of_the_cations": 0.227, "barriers_ev": {"electrons": 1.097, "holes": -0.65}, "r2scan_gap_at_one_k_point_ev": 1.324, "largest_force_left_ev_angstrom": 0.525, "structure_from_learned_potential": {"lattice_angstrom": [[9.567, 5.524, 0.0], [-9.567, 5.524, 0.0], [0.0, 0.0, 47.112]], "sites_fractional": [["Ga", 0.9787, 0.4783, 0.5952], ["Ga", 0.1623, 0.8271, 0.5878], ["Ga", 0.0096, 0.0115, 0.5955], ["Ga", 0.1712, 0.3453, 0.5949], ["Ga", 0.3469, 0.6864, 0.5958], ["Ga", 0.3413, 0.168, 0.5877], ["Ga", 0.5009, 0.5038, 0.6009], ["Ga", 0.6817, 0.8391, 0.5974], ["Ga", 0.4871, 0.9711, 0.5964], ["Ga", 0.6849, 0.3284, 0.5964], ["Ga", 0.8371, 0.6654, 0.5975], ["Ga", 0.8319, 0.1804, 0.5949], ["N", 0.1593, 0.6565, 0.5836], ["N", 0.3322, 0.9946, 0.5817], ["N", 0.1775, 0.1768, 0.5817], ["N", 0.3399, 0.5108, 0.5831], ["N", 0.5165, 0.8314, 0.5789], ["N", 0.5117, 0.3359, 0.5851], ["N", 0.6708, 0.6659, 0.584], ["N", 0.8431, 0.0128, 0.5828], ["N", 0.6484, 0.147, 0.5818], ["N", 0.8318, 0.5037, 0.5801], ["N", 0.0003, 0.8382, 0.5822], ["N", 0.0051, 0.3327, 0.5792], ["Ga", 0.1657, 0.6619, 0.5402], ["Ga", 0.3355, 0.9995, 0.5386], ["Ga", 0.1657, 0.1681, 0.5396], ["Ga", 0.3353, 0.5021, 0.5413], ["Ga", 0.5028, 0.8332, 0.5392], ["Ga", 0.5052, 0.3379, 0.5408], ["Ga", 0.6666, 0.6668, 0.542], ["Ga", 0.833, 0.0014, 0.541], ["Ga", 0.6643, 0.1637, 0.5405], ["Ga", 0.8334, 0.5012, 0.5397], ["Ga", 0.997, 0.8332, 0.5398], ["Ga", 0.0005, 0.3329, 0.5391], ["N", 0.0, 0.5, 0.5268], ["N", 0.1667, 0.8333, 0.5268], ["N", 0.0, 0.0, 0.5268], ["N", 0.1667, 0.3333, 0.5268], ["N", 0.3333, 0.6667, 0.5268], ["N", 0.3333, 0.1667, 0.5268], ["N", 0.5, 0.5, 0.5268], ["N", 0.6667, 0.8333, 0.5268], ["N", 0.5, 0.0, 0.5268], ["N", 0.6667, 0.3333, 0.5268], ["N", 0.8333, 0.6667, 0.5268], ["N", 0.8333, 0.1667, 0.5268], ["Ga", 0.0, 0.5, 0.4853], ["Ga", 0.1667, 0.8333, 0.4853], ["Ga", 0.0, 0.0, 0.4853], ["Ga", 0.1667, 0.3333, 0.4853], ["Ga", 0.3333, 0.6667, 0.4853], ["Ga", 0.3333, 0.1667, 0.4853], ["Ga", 0.5, 0.5, 0.4853], ["Ga", 0.6667, 0.8333, 0.4853], ["Ga", 0.5, 0.0, 0.4853], ["Ga", 0.6667, 0.3333, 0.4853], ["Ga", 0.8333, 0.6667, 0.4853], ["Ga", 0.8333, 0.1667, 0.4853], ["N", 0.1667, 0.6667, 0.4717], ["N", 0.3333, 1.0, 0.4717], ["N", 0.1667, 0.1667, 0.4717], ["N", 0.3333, 0.5, 0.4717], ["N", 0.5, 0.8333, 0.4717], ["N", 0.5, 0.3333, 0.4717], ["N", 0.6667, 0.6667, 0.4717], ["N", 0.8333, 1.0, 0.4717], ["N", 0.6667, 0.1667, 0.4717], ["N", 0.8333, 0.5, 0.4717], ["N", 0.0, 0.8333, 0.4717], ["N", 1.0, 0.3333, 0.4717], ["Ga", 0.1667, 0.6667, 0.4302], ["Ga", 0.3333, 1.0, 0.4302], ["Ga", 0.1667, 0.1667, 0.4302], ["Ga", 0.3333, 0.5, 0.4302], ["Ga", 0.5, 0.8333, 0.4302], ["Ga", 0.5, 0.3333, 0.4302], ["Ga", 0.6667, 0.6667, 0.4302], ["Ga", 0.8333, 1.0, 0.4302], ["Ga", 0.6667, 0.1667, 0.4302], ["Ga", 0.8333, 0.5, 0.4302], ["Ga", 0.0, 0.8333, 0.4302], ["Ga", 1.0, 0.3333, 0.4302], ["N", 0.0, 0.5, 0.4166], ["N", 0.1667, 0.8333, 0.4166], ["N", 0.0, 0.0, 0.4166], ["N", 0.1667, 0.3333, 0.4166], ["N", 0.3333, 0.6667, 0.4166], ["N", 0.3333, 0.1667, 0.4166], ["N", 0.5, 0.5, 0.4166], ["N", 0.6667, 0.8333, 0.4166], ["N", 0.5, 0.0, 0.4166], ["N", 0.6667, 0.3333, 0.4166], ["N", 0.8333, 0.6667, 0.4166], ["N", 0.8333, 0.1667, 0.4166], ["Ga", 0.0, 0.5, 0.375], ["Ga", 0.1667, 0.8333, 0.375], ["Ga", 0.0, 0.0, 0.375], ["Ga", 0.1667, 0.3333, 0.375], ["Ga", 0.3333, 0.6667, 0.375], ["Ga", 0.3333, 0.1667, 0.375], ["Ga", 0.5, 0.5, 0.375], ["Ga", 0.6667, 0.8333, 0.375], ["Ga", 0.5, 0.0, 0.375], ["Ga", 0.6667, 0.3333, 0.375], ["Ga", 0.8333, 0.6667, 0.375], ["Ga", 0.8333, 0.1667, 0.375], ["N", 0.1667, 0.6667, 0.3615], ["N", 0.3333, 1.0, 0.3615], ["N", 0.1667, 0.1667, 0.3615], ["N", 0.3333, 0.5, 0.3615], ["N", 0.5, 0.8333, 0.3615], ["N", 0.5, 0.3333, 0.3615], ["N", 0.6667, 0.6667, 0.3615], ["N", 0.8333, 1.0, 0.3615], ["N", 0.6667, 0.1667, 0.3615], ["N", 0.8333, 0.5, 0.3615], ["N", 0.0, 0.8333, 0.3615], ["N", 1.0, 0.3333, 0.3615], ["H", 0.3333, 1.0, 0.3398], ["H", 0.1667, 0.1667, 0.3398], ["H", 0.3333, 0.5, 0.3398], ["H", 0.5, 0.8333, 0.3398], ["H", 0.6667, 0.6667, 0.3398], ["H", 0.6667, 0.1667, 0.3398], ["H", 0.8333, 0.5, 0.3398], ["H", 0.0, 0.8333, 0.3398], ["H", 1.0, 0.3333, 0.3398], ["Ga", 0.9995, 0.4965, 0.998], ["Ga", 0.1674, 0.8353, 0.999], ["Ga", 0.0005, 0.9986, 0.0012], ["Ga", 0.1636, 0.3296, 0.9983], ["Ga", 0.3316, 0.6675, 0.0006], ["Ga", 0.3345, 0.1686, 0.9975], ["Ga", 0.5013, 0.4981, 0.0049], ["Ga", 0.6593, 0.8283, 0.9967], ["Ga", 0.4948, 0.9957, 0.0038], ["Ga", 0.6685, 0.337, 0.0039], ["Ga", 0.8337, 0.6678, 0.9995], ["Ga", 0.8373, 0.1639, 0.0004], ["N", 0.1643, 0.6657, 0.0127], ["N", 0.3307, 0.0017, 0.0139], ["N", 0.1672, 0.1674, 0.0135], ["N", 0.3287, 0.4973, 0.0136], ["N", 0.4992, 0.8304, 0.0139], ["N", 0.498, 0.3287, 0.0152], ["N", 0.6682, 0.6701, 0.0137], ["N", 0.8283, 0.9935, 0.0124], ["N", 0.669, 0.1653, 0.0136], ["N", 0.8376, 0.5031, 0.0138], ["N", 0.0005, 0.8327, 0.0135], ["N", 0.0002, 0.3316, 0.013], ["Ga", 0.1661, 0.6667, 0.0546], ["Ga", 0.3318, 0.0005, 0.0552], ["Ga", 0.1675, 0.1674, 0.0548], ["Ga", 0.3314, 0.4992, 0.0553], ["Ga", 0.5006, 0.8321, 0.0554], ["Ga", 0.4986, 0.3313, 0.0562], ["Ga", 0.6683, 0.6688, 0.0552], ["Ga", 0.8321, 0.9985, 0.0546], ["Ga", 0.6676, 0.1665, 0.0556], ["Ga", 0.8353, 0.5016, 0.0553], ["Ga", 0.0005, 0.8332, 0.055], ["Ga", 0.0006, 0.3337, 0.0548], ["N", 0.0, 0.5, 0.0687], ["N", 0.1667, 0.8333, 0.0687], ["N", 0.0, 0.0, 0.0687], ["N", 0.1667, 0.3333, 0.0687], ["N", 0.3333, 0.6667, 0.0687], ["N", 0.3333, 0.1667, 0.0687], ["N", 0.5, 0.5, 0.0687], ["N", 0.6667, 0.8333, 0.0687], ["N", 0.5, 0.0, 0.0687], ["N", 0.6667, 0.3333, 0.0687], ["N", 0.8333, 0.6667, 0.0687], ["N", 0.8333, 0.1667, 0.0687], ["Ga", 0.0, 0.5, 0.1103], ["Ga", 0.1667, 0.8333, 0.1103], ["Ga", 0.0, 0.0, 0.1103], ["Ga", 0.1667, 0.3333, 0.1103], ["Ga", 0.3333, 0.6667, 0.1103], ["Ga", 0.3333, 0.1667, 0.1103], ["Ga", 0.5, 0.5, 0.1103], ["Ga", 0.6667, 0.8333, 0.1103], ["Ga", 0.5, 0.0, 0.1103], ["Ga", 0.6667, 0.3333, 0.1103], ["Ga", 0.8333, 0.6667, 0.1103], ["Ga", 0.8333, 0.1667, 0.1103], ["N", 0.1667, 0.6667, 0.1238], ["N", 0.3333, 1.0, 0.1238], ["N", 0.1667, 0.1667, 0.1238], ["N", 0.3333, 0.5, 0.1238], ["N", 0.5, 0.8333, 0.1238], ["N", 0.5, 0.3333, 0.1238], ["N", 0.6667, 0.6667, 0.1238], ["N", 0.8333, 1.0, 0.1238], ["N", 0.6667, 0.1667, 0.1238], ["N", 0.8333, 0.5, 0.1238], ["N", 0.0, 0.8333, 0.1238], ["N", 1.0, 0.3333, 0.1238], ["Ga", 0.1667, 0.6667, 0.1654], ["Ga", 0.3333, 1.0, 0.1654], ["Ga", 0.1667, 0.1667, 0.1654], ["Ga", 0.3333, 0.5, 0.1654], ["Ga", 0.5, 0.8333, 0.1654], ["Ga", 0.5, 0.3333, 0.1654], ["Ga", 0.6667, 0.6667, 0.1654], ["Ga", 0.8333, 1.0, 0.1654], ["Ga", 0.6667, 0.1667, 0.1654], ["Ga", 0.8333, 0.5, 0.1654], ["Ga", 0.0, 0.8333, 0.1654], ["Ga", 1.0, 0.3333, 0.1654], ["N", 0.0, 0.5, 0.179], ["N", 0.1667, 0.8333, 0.179], ["N", 0.0, 0.0, 0.179], ["N", 0.1667, 0.3333, 0.179], ["N", 0.3333, 0.6667, 0.179], ["N", 0.3333, 0.1667, 0.179], ["N", 0.5, 0.5, 0.179], ["N", 0.6667, 0.8333, 0.179], ["N", 0.5, 0.0, 0.179], ["N", 0.6667, 0.3333, 0.179], ["N", 0.8333, 0.6667, 0.179], ["N", 0.8333, 0.1667, 0.179], ["Ga", 0.0, 0.5, 0.2205], ["Ga", 0.1667, 0.8333, 0.2205], ["Ga", 0.0, 0.0, 0.2205], ["Ga", 0.1667, 0.3333, 0.2205], ["Ga", 0.3333, 0.6667, 0.2205], ["Ga", 0.3333, 0.1667, 0.2205], ["Ga", 0.5, 0.5, 0.2205], ["Ga", 0.6667, 0.8333, 0.2205], ["Ga", 0.5, 0.0, 0.2205], ["Ga", 0.6667, 0.3333, 0.2205], ["Ga", 0.8333, 0.6667, 0.2205], ["Ga", 0.8333, 0.1667, 0.2205], ["N", 0.1667, 0.6667, 0.2341], ["N", 0.3333, 1.0, 0.2341], ["N", 0.1667, 0.1667, 0.2341], ["N", 0.3333, 0.5, 0.2341], ["N", 0.5, 0.8333, 0.2341], ["N", 0.5, 0.3333, 0.2341], ["N", 0.6667, 0.6667, 0.2341], ["N", 0.8333, 1.0, 0.2341], ["N", 0.6667, 0.1667, 0.2341], ["N", 0.8333, 0.5, 0.2341], ["N", 0.0, 0.8333, 0.2341], ["N", 1.0, 0.3333, 0.2341], ["H", 0.3333, 1.0, 0.2557], ["H", 0.1667, 0.1667, 0.2557], ["H", 0.3333, 0.5, 0.2557], ["H", 0.5, 0.8333, 0.2557], ["H", 0.6667, 0.6667, 0.2557], ["H", 0.6667, 0.1667, 0.2557], ["H", 0.8333, 0.5, 0.2557], ["H", 0.0, 0.8333, 0.2557], ["H", 1.0, 0.3333, 0.2557], ["Ti", 0.0875, 0.9568, 0.8788], ["O", 0.6711, 0.3287, 0.9644], ["O", 0.8669, 0.6667, 0.8071], ["La", 0.6847, 0.6482, 0.6665], ["O", 0.8321, 0.6694, 0.9605], ["O", 0.4824, 0.8213, 0.7766], ["N", 0.532, 0.7651, 0.687], ["O", 0.1753, 0.8402, 0.9599], ["N", 0.2126, 0.399, 0.6932], ["O", 0.2922, 0.0491, 0.6643], ["Ti", 0.1433, 0.5246, 0.8497], ["La", 0.2907, 0.8809, 0.7764], ["O", 0.146, 0.8082, 0.7143], ["N", 0.1169, 0.0987, 0.9048], ["La", 0.4491, 0.5178, 0.8692], ["O", 0.8274, 0.2181, 0.778], ["La", 0.9478, 0.1425, 0.7274], ["La", 0.0975, 0.8055, 0.6625], ["O", 0.1683, 0.6377, 0.7728], ["N", 0.4736, 0.4899, 0.6404], ["O", 0.4125, 0.5345, 0.7459], ["O", 0.0567, 0.0345, 0.6338], ["La", 0.0607, 0.2011, 0.8534], ["O", 0.9047, 0.8781, 0.8656], ["Ti", 0.9042, 0.968, 0.6582], ["La", 0.927, 0.8921, 0.8105], ["N", 0.6351, 0.8229, 0.895], ["O", 0.9999, 0.4839, 0.9588], ["N", 0.138, 0.3595, 0.7582], ["La", 0.6404, 0.4766, 0.9316], ["N", 0.9258, 0.8554, 0.6835], ["O", 0.8746, 0.665, 0.6355], ["La", 0.334, 0.8451, 0.8629], ["N", 0.8479, 0.136, 0.8784], ["O", 0.3983, 0.0271, 0.817], ["La", 0.9704, 0.3448, 0.6632], ["O", 0.907, 0.3292, 0.7103], ["N", 0.0445, 0.141, 0.8013], ["La", 0.0153, 0.6637, 0.9322], ["O", 0.8639, 0.0937, 0.6765], ["La", 0.8377, 0.8736, 0.9272], ["O", 0.4966, 0.4883, 0.9661], ["Ti", 0.3525, 0.1301, 0.8423], ["O", 0.8719, 0.4362, 0.8991], ["Ti", 0.7218, 0.9611, 0.8651], ["Ti", 0.5044, 0.7629, 0.9244], ["La", 0.8326, 0.6117, 0.8621], ["O", 0.8321, 0.6784, 0.9076], ["O", 0.8884, 0.5515, 0.7469], ["Ti", 0.349, 0.4996, 0.9513], ["O", 0.6037, 0.436, 0.8831], ["N", 0.1616, 0.0284, 0.8427], ["La", 0.9362, 0.5192, 0.7978], ["O", 0.0052, 0.0148, 0.9618], ["O", 0.3851, 0.8191, 0.9089], ["La", 0.0798, 0.542, 0.7256], ["O", 0.1109, 0.9306, 0.7744], ["O", 0.4315, 0.0838, 0.7527], ["N", 0.3987, 0.8235, 0.6289], ["N", 0.1698, 0.3319, 0.9558], ["La", 0.307, 0.0659, 0.7127], ["La", 0.9391, 0.7906, 0.7346], ["La", 0.248, 0.177, 0.78], ["O", 0.7066, 0.3752, 0.8281], ["Ti", 0.1625, 0.159, 0.944], ["O", 0.7587, 0.9493, 0.8256], ["O", 0.4335, 0.3289, 0.7064], ["O", 0.4124, 0.098, 0.876], ["O", 0.824, 0.1643, 0.9596], ["La", 0.3279, 0.6048, 0.6611], ["O", 0.1069, 0.5914, 0.6726], ["La", 0.6363, 0.0314, 0.8012], ["La", 0.5883, 0.7553, 0.7352], ["N", 0.3237, 0.1702, 0.957], ["O", 0.6123, 0.1617, 0.9183], ["La", 0.643, 0.4096, 0.7365], ["N", 0.0791, 0.4037, 0.8191], ["Ti", 0.5734, 0.4226, 0.816], ["O", 0.8209, 0.9148, 0.7484], ["O", 0.6449, 0.8224, 0.9563], ["La", 0.9822, 0.3261, 0.9213], ["La", 0.6044, 0.9545, 0.6612], ["O", 0.6138, 0.5861, 0.8326], ["O", 0.1456, 0.4116, 0.8799], ["La", 0.683, 0.2459, 0.8734], ["Ti", 0.6599, 0.1642, 0.9539], ["O", 0.3507, 0.6608, 0.9611], ["O", 0.5035, 0.0047, 0.9643], ["N", 0.7323, 0.8658, 0.6373], ["Ti", 0.2865, 0.3661, 0.7246], ["O", 0.1564, 0.3573, 0.6336], ["N", 0.3895, 0.3103, 0.8302], ["N", 0.0654, 0.6341, 0.8458], ["N", 0.8289, 0.3243, 0.6219], ["La", 0.3186, 0.5649, 0.7884], ["La", 0.2913, 0.2699, 0.6589], ["O", 0.5852, 0.0025, 0.8524], ["O", 0.3352, 0.6399, 0.8415], ["O", 0.1509, 0.846, 0.8945], ["O", 0.5383, 0.4, 0.7778], ["Ti", 0.0123, 0.2767, 0.7883], ["La", 0.3458, 0.0055, 0.9281], ["N", 0.1744, 0.162, 0.7302], ["O", 0.6997, 0.6224, 0.7186], ["N", 0.4336, 0.5644, 0.917]]}, "structure_after_r2scan": {"lattice_angstrom": [[9.567, 5.524, 0.0], [-9.567, 5.524, 0.0], [0.0, 0.0, 47.112]], "sites_fractional": [["Ga", 0.977, 0.4782, 0.5956], ["Ga", 0.1637, 0.8282, 0.5891], ["Ga", 0.0076, 0.0132, 0.596], ["Ga", 0.1681, 0.3478, 0.5955], ["Ga", 0.3451, 0.6878, 0.5959], ["Ga", 0.3402, 0.1691, 0.5887], ["Ga", 0.4986, 0.5045, 0.6007], ["Ga", 0.6794, 0.8407, 0.5986], ["Ga", 0.4855, 0.9727, 0.5969], ["Ga", 0.6834, 0.3297, 0.5965], ["Ga", 0.8356, 0.6663, 0.5975], ["Ga", 0.8301, 0.1813, 0.5952], ["N", 0.1581, 0.6572, 0.5832], ["N", 0.3316, 0.9966, 0.5815], ["N", 0.1766, 0.1788, 0.5823], ["N", 0.3375, 0.5118, 0.5829], ["N", 0.5152, 0.8331, 0.5793], ["N", 0.5104, 0.3367, 0.5846], ["N", 0.6698, 0.6686, 0.5841], ["N", 0.841, 0.0128, 0.5831], ["N", 0.6476, 0.1483, 0.5817], ["N", 0.8314, 0.505, 0.58], ["N", 0.0016, 0.8406, 0.5827], ["N", 0.0024, 0.3328, 0.5791], ["Ga", 0.1651, 0.662, 0.5405], ["Ga", 0.3353, 0.9998, 0.539], ["Ga", 0.1659, 0.1686, 0.5401], ["Ga", 0.3348, 0.5023, 0.5416], ["Ga", 0.503, 0.8335, 0.5396], ["Ga", 0.5051, 0.3377, 0.5412], ["Ga", 0.6665, 0.6674, 0.5423], ["Ga", 0.8326, 0.0014, 0.5415], ["Ga", 0.6639, 0.1636, 0.5407], ["Ga", 0.8334, 0.5013, 0.5399], ["Ga", 0.9975, 0.8335, 0.5403], ["Ga", 0.0003, 0.333, 0.5392], ["N", 0.0, 0.5, 0.5268], ["N", 0.1667, 0.8333, 0.5268], ["N", 0.0, 0.0, 0.5268], ["N", 0.1667, 0.3333, 0.5268], ["N", 0.3333, 0.6667, 0.5268], ["N", 0.3333, 0.1667, 0.5268], ["N", 0.5, 0.5, 0.5268], ["N", 0.6667, 0.8333, 0.5268], ["N", 0.5, 0.0, 0.5268], ["N", 0.6667, 0.3333, 0.5268], ["N", 0.8333, 0.6667, 0.5268], ["N", 0.8333, 0.1667, 0.5268], ["Ga", 0.0, 0.5, 0.4853], ["Ga", 0.1667, 0.8333, 0.4853], ["Ga", 0.0, 0.0, 0.4853], ["Ga", 0.1667, 0.3333, 0.4853], ["Ga", 0.3333, 0.6667, 0.4853], ["Ga", 0.3333, 0.1667, 0.4853], ["Ga", 0.5, 0.5, 0.4853], ["Ga", 0.6667, 0.8333, 0.4853], ["Ga", 0.5, 0.0, 0.4853], ["Ga", 0.6667, 0.3333, 0.4853], ["Ga", 0.8333, 0.6667, 0.4853], ["Ga", 0.8333, 0.1667, 0.4853], ["N", 0.1667, 0.6667, 0.4717], ["N", 0.3333, 1.0, 0.4717], ["N", 0.1667, 0.1667, 0.4717], ["N", 0.3333, 0.5, 0.4717], ["N", 0.5, 0.8333, 0.4717], ["N", 0.5, 0.3333, 0.4717], ["N", 0.6667, 0.6667, 0.4717], ["N", 0.8333, 1.0, 0.4717], ["N", 0.6667, 0.1667, 0.4717], ["N", 0.8333, 0.5, 0.4717], ["N", 0.0, 0.8333, 0.4717], ["N", 1.0, 0.3333, 0.4717], ["Ga", 0.1667, 0.6667, 0.4302], ["Ga", 0.3333, 1.0, 0.4302], ["Ga", 0.1667, 0.1667, 0.4302], ["Ga", 0.3333, 0.5, 0.4302], ["Ga", 0.5, 0.8333, 0.4302], ["Ga", 0.5, 0.3333, 0.4302], ["Ga", 0.6667, 0.6667, 0.4302], ["Ga", 0.8333, 1.0, 0.4302], ["Ga", 0.6667, 0.1667, 0.4302], ["Ga", 0.8333, 0.5, 0.4302], ["Ga", 0.0, 0.8333, 0.4302], ["Ga", 1.0, 0.3333, 0.4302], ["N", 0.0, 0.5, 0.4166], ["N", 0.1667, 0.8333, 0.4166], ["N", 0.0, 0.0, 0.4166], ["N", 0.1667, 0.3333, 0.4166], ["N", 0.3333, 0.6667, 0.4166], ["N", 0.3333, 0.1667, 0.4166], ["N", 0.5, 0.5, 0.4166], ["N", 0.6667, 0.8333, 0.4166], ["N", 0.5, 0.0, 0.4166], ["N", 0.6667, 0.3333, 0.4166], ["N", 0.8333, 0.6667, 0.4166], ["N", 0.8333, 0.1667, 0.4166], ["Ga", 0.0, 0.5, 0.375], ["Ga", 0.1667, 0.8333, 0.375], ["Ga", 0.0, 0.0, 0.375], ["Ga", 0.1667, 0.3333, 0.375], ["Ga", 0.3333, 0.6667, 0.375], ["Ga", 0.3333, 0.1667, 0.375], ["Ga", 0.5, 0.5, 0.375], ["Ga", 0.6667, 0.8333, 0.375], ["Ga", 0.5, 0.0, 0.375], ["Ga", 0.6667, 0.3333, 0.375], ["Ga", 0.8333, 0.6667, 0.375], ["Ga", 0.8333, 0.1667, 0.375], ["N", 0.1667, 0.6667, 0.3615], ["N", 0.3333, 1.0, 0.3615], ["N", 0.1667, 0.1667, 0.3615], ["N", 0.3333, 0.5, 0.3615], ["N", 0.5, 0.8333, 0.3615], ["N", 0.5, 0.3333, 0.3615], ["N", 0.6667, 0.6667, 0.3615], ["N", 0.8333, 1.0, 0.3615], ["N", 0.6667, 0.1667, 0.3615], ["N", 0.8333, 0.5, 0.3615], ["N", 0.0, 0.8333, 0.3615], ["N", 1.0, 0.3333, 0.3615], ["H", 0.3333, 1.0, 0.3398], ["H", 0.1667, 0.1667, 0.3398], ["H", 0.3333, 0.5, 0.3398], ["H", 0.5, 0.8333, 0.3398], ["H", 0.6667, 0.6667, 0.3398], ["H", 0.6667, 0.1667, 0.3398], ["H", 0.8333, 0.5, 0.3398], ["H", 0.0, 0.8333, 0.3398], ["H", 1.0, 0.3333, 0.3398], ["Ga", 0.999, 0.4973, 0.9982], ["Ga", 0.1666, 0.8349, 0.9995], ["Ga", 0.9971, 0.9967, 0.0006], ["Ga", 0.1615, 0.3294, 0.9987], ["Ga", 0.3311, 0.6672, 0.0007], ["Ga", 0.332, 0.1674, 0.9978], ["Ga", 0.5002, 0.4979, 0.0043], ["Ga", 0.6588, 0.8286, 0.9953], ["Ga", 0.494, 0.9958, 0.0036], ["Ga", 0.6672, 0.3364, 0.004], ["Ga", 0.833, 0.6649, 0.0003], ["Ga", 0.8346, 0.164, 0.9998], ["N", 0.1645, 0.6658, 0.0131], ["N", 0.3303, 0.0014, 0.0143], ["N", 0.164, 0.1656, 0.0136], ["N", 0.3285, 0.4974, 0.0139], ["N", 0.4995, 0.8308, 0.0136], ["N", 0.497, 0.329, 0.0152], ["N", 0.667, 0.6703, 0.0133], ["N", 0.8262, 0.9936, 0.0121], ["N", 0.6674, 0.1649, 0.014], ["N", 0.8365, 0.5005, 0.0146], ["N", 0.9994, 0.8326, 0.0137], ["N", 0.9977, 0.3308, 0.0132], ["Ga", 0.166, 0.6666, 0.0545], ["Ga", 0.3319, 0.0005, 0.0552], ["Ga", 0.1668, 0.167, 0.0546], ["Ga", 0.3313, 0.4991, 0.0552], ["Ga", 0.5008, 0.8322, 0.055], ["Ga", 0.4985, 0.3315, 0.0559], ["Ga", 0.668, 0.669, 0.0548], ["Ga", 0.8317, 0.9984, 0.0541], ["Ga", 0.6676, 0.1665, 0.0555], ["Ga", 0.8351, 0.5011, 0.0554], ["Ga", 0.0004, 0.8335, 0.0549], ["Ga", 0.0001, 0.3334, 0.0546], ["N", 0.0, 0.5, 0.0687], ["N", 0.1667, 0.8333, 0.0687], ["N", 0.0, 0.0, 0.0687], ["N", 0.1667, 0.3333, 0.0687], ["N", 0.3333, 0.6667, 0.0687], ["N", 0.3333, 0.1667, 0.0687], ["N", 0.5, 0.5, 0.0687], ["N", 0.6667, 0.8333, 0.0687], ["N", 0.5, 0.0, 0.0687], ["N", 0.6667, 0.3333, 0.0687], ["N", 0.8333, 0.6667, 0.0687], ["N", 0.8333, 0.1667, 0.0687], ["Ga", 0.0, 0.5, 0.1103], ["Ga", 0.1667, 0.8333, 0.1103], ["Ga", 0.0, 0.0, 0.1103], ["Ga", 0.1667, 0.3333, 0.1103], ["Ga", 0.3333, 0.6667, 0.1103], ["Ga", 0.3333, 0.1667, 0.1103], ["Ga", 0.5, 0.5, 0.1103], ["Ga", 0.6667, 0.8333, 0.1103], ["Ga", 0.5, 0.0, 0.1103], ["Ga", 0.6667, 0.3333, 0.1103], ["Ga", 0.8333, 0.6667, 0.1103], ["Ga", 0.8333, 0.1667, 0.1103], ["N", 0.1667, 0.6667, 0.1238], ["N", 0.3333, 1.0, 0.1238], ["N", 0.1667, 0.1667, 0.1238], ["N", 0.3333, 0.5, 0.1238], ["N", 0.5, 0.8333, 0.1238], ["N", 0.5, 0.3333, 0.1238], ["N", 0.6667, 0.6667, 0.1238], ["N", 0.8333, 1.0, 0.1238], ["N", 0.6667, 0.1667, 0.1238], ["N", 0.8333, 0.5, 0.1238], ["N", 0.0, 0.8333, 0.1238], ["N", 1.0, 0.3333, 0.1238], ["Ga", 0.1667, 0.6667, 0.1654], ["Ga", 0.3333, 1.0, 0.1654], ["Ga", 0.1667, 0.1667, 0.1654], ["Ga", 0.3333, 0.5, 0.1654], ["Ga", 0.5, 0.8333, 0.1654], ["Ga", 0.5, 0.3333, 0.1654], ["Ga", 0.6667, 0.6667, 0.1654], ["Ga", 0.8333, 1.0, 0.1654], ["Ga", 0.6667, 0.1667, 0.1654], ["Ga", 0.8333, 0.5, 0.1654], ["Ga", 0.0, 0.8333, 0.1654], ["Ga", 1.0, 0.3333, 0.1654], ["N", 0.0, 0.5, 0.179], ["N", 0.1667, 0.8333, 0.179], ["N", 0.0, 0.0, 0.179], ["N", 0.1667, 0.3333, 0.179], ["N", 0.3333, 0.6667, 0.179], ["N", 0.3333, 0.1667, 0.179], ["N", 0.5, 0.5, 0.179], ["N", 0.6667, 0.8333, 0.179], ["N", 0.5, 0.0, 0.179], ["N", 0.6667, 0.3333, 0.179], ["N", 0.8333, 0.6667, 0.179], ["N", 0.8333, 0.1667, 0.179], ["Ga", 0.0, 0.5, 0.2205], ["Ga", 0.1667, 0.8333, 0.2205], ["Ga", 0.0, 0.0, 0.2205], ["Ga", 0.1667, 0.3333, 0.2205], ["Ga", 0.3333, 0.6667, 0.2205], ["Ga", 0.3333, 0.1667, 0.2205], ["Ga", 0.5, 0.5, 0.2205], ["Ga", 0.6667, 0.8333, 0.2205], ["Ga", 0.5, 0.0, 0.2205], ["Ga", 0.6667, 0.3333, 0.2205], ["Ga", 0.8333, 0.6667, 0.2205], ["Ga", 0.8333, 0.1667, 0.2205], ["N", 0.1667, 0.6667, 0.2341], ["N", 0.3333, 1.0, 0.2341], ["N", 0.1667, 0.1667, 0.2341], ["N", 0.3333, 0.5, 0.2341], ["N", 0.5, 0.8333, 0.2341], ["N", 0.5, 0.3333, 0.2341], ["N", 0.6667, 0.6667, 0.2341], ["N", 0.8333, 1.0, 0.2341], ["N", 0.6667, 0.1667, 0.2341], ["N", 0.8333, 0.5, 0.2341], ["N", 0.0, 0.8333, 0.2341], ["N", 1.0, 0.3333, 0.2341], ["H", 0.3333, 1.0, 0.2557], ["H", 0.1667, 0.1667, 0.2557], ["H", 0.3333, 0.5, 0.2557], ["H", 0.5, 0.8333, 0.2557], ["H", 0.6667, 0.6667, 0.2557], ["H", 0.6667, 0.1667, 0.2557], ["H", 0.8333, 0.5, 0.2557], ["H", 0.0, 0.8333, 0.2557], ["H", 1.0, 0.3333, 0.2557], ["Ti", 0.1016, 0.9833, 0.8773], ["O", 0.6656, 0.3272, 0.9648], ["O", 0.9225, 0.7139, 0.8151], ["La", 0.6763, 0.6436, 0.6661], ["O", 0.8335, 0.6517, 0.9622], ["O", 0.4762, 0.816, 0.7759], ["N", 0.5139, 0.757, 0.6892], ["O", 0.1755, 0.8404, 0.9608], ["N", 0.1829, 0.4113, 0.6947], ["O", 0.2875, 0.0565, 0.6632], ["Ti", 0.1371, 0.5184, 0.8507], ["La", 0.2941, 0.8937, 0.7701], ["O", 0.1483, 0.8176, 0.7131], ["N", 0.1153, 0.1098, 0.9055], ["La", 0.4676, 0.5433, 0.868], ["O", 0.8052, 0.2019, 0.7738], ["La", 0.92, 0.1312, 0.7304], ["La", 0.0929, 0.8112, 0.6623], ["O", 0.1679, 0.6542, 0.7724], ["N", 0.4667, 0.4849, 0.6397], ["O", 0.3986, 0.5073, 0.7505], ["O", 0.0437, 0.0423, 0.6344], ["La", 0.0222, 0.1858, 0.8526], ["O", 0.9153, 0.9007, 0.8679], ["Ti", 0.8917, 0.9741, 0.6591], ["La", 0.902, 0.896, 0.8055], ["N", 0.6121, 0.8094, 0.8923], ["O", 0.0045, 0.4903, 0.9595], ["N", 0.1142, 0.3671, 0.7565], ["La", 0.6483, 0.4888, 0.9317], ["N", 0.9164, 0.8601, 0.6834], ["O", 0.8677, 0.6654, 0.6354], ["La", 0.3196, 0.8414, 0.8629], ["N", 0.8279, 0.1233, 0.885], ["O", 0.3875, 0.023, 0.8131], ["La", 0.9496, 0.347, 0.6653], ["O", 0.8558, 0.3529, 0.7091], ["N", 0.0292, 0.1471, 0.7982], ["La", 0.0136, 0.6692, 0.9326], ["O", 0.8464, 0.0949, 0.6792], ["La", 0.8375, 0.903, 0.9218], ["O", 0.4924, 0.4868, 0.9657], ["Ti", 0.351, 0.1371, 0.8383], ["O", 0.8536, 0.4363, 0.9038], ["Ti", 0.698, 0.9661, 0.8664], ["Ti", 0.4919, 0.7584, 0.9238], ["La", 0.8529, 0.6381, 0.8641], ["O", 0.8309, 0.6985, 0.9097], ["O", 0.9006, 0.5706, 0.7475], ["Ti", 0.344, 0.4965, 0.9507], ["O", 0.6081, 0.4499, 0.8826], ["N", 0.1603, 0.0551, 0.8394], ["La", 0.9339, 0.5401, 0.7978], ["O", 0.9973, 0.0106, 0.9613], ["O", 0.3687, 0.8128, 0.9096], ["La", 0.0758, 0.547, 0.725], ["O", 0.1134, 0.9428, 0.7709], ["O", 0.4498, 0.116, 0.7468], ["N", 0.3889, 0.8246, 0.6286], ["N", 0.1639, 0.3309, 0.9571], ["La", 0.2938, 0.0806, 0.7123], ["La", 0.9361, 0.7942, 0.733], ["La", 0.2319, 0.1837, 0.7811], ["O", 0.7298, 0.4036, 0.8316], ["Ti", 0.1567, 0.1596, 0.9448], ["O", 0.7659, 0.9801, 0.8285], ["O", 0.3969, 0.3285, 0.7031], ["O", 0.3933, 0.1042, 0.8736], ["O", 0.818, 0.1647, 0.9593], ["La", 0.3099, 0.5996, 0.6612], ["O", 0.0965, 0.5992, 0.6705], ["La", 0.6218, 0.0296, 0.8009], ["La", 0.576, 0.7235, 0.7363], ["N", 0.3155, 0.166, 0.9579], ["O", 0.5904, 0.1607, 0.9181], ["La", 0.6733, 0.3944, 0.7334], ["N", 0.0551, 0.4066, 0.8182], ["Ti", 0.601, 0.4462, 0.8154], ["O", 0.8069, 0.8972, 0.7529], ["O", 0.642, 0.8241, 0.9547], ["La", 0.9796, 0.3304, 0.9222], ["La", 0.5847, 0.9489, 0.6647], ["O", 0.6374, 0.6126, 0.8304], ["O", 0.1219, 0.3936, 0.8792], ["La", 0.6705, 0.261, 0.8747], ["Ti", 0.6537, 0.166, 0.9526], ["O", 0.3509, 0.6586, 0.9616], ["O", 0.5007, 0.0078, 0.9644], ["N", 0.7191, 0.868, 0.6386], ["Ti", 0.2577, 0.3633, 0.7245], ["O", 0.1453, 0.3659, 0.6337], ["N", 0.4088, 0.3226, 0.8236], ["N", 0.0743, 0.6379, 0.8533], ["N", 0.8264, 0.3257, 0.6218], ["La", 0.304, 0.5689, 0.7895], ["La", 0.2791, 0.2721, 0.6585], ["O", 0.5723, 0.0155, 0.8523], ["O", 0.3286, 0.6344, 0.8412], ["O", 0.1442, 0.8586, 0.8938], ["O", 0.6466, 0.4517, 0.7781], ["Ti", 0.9909, 0.2822, 0.7869], ["La", 0.338, 0.0054, 0.9282], ["N", 0.144, 0.1623, 0.7288], ["O", 0.698, 0.6108, 0.7157], ["N", 0.4191, 0.5608, 0.9158]]}, "definitions": "The barrier for holes is the channel's valence edge less the insulator's, and that for electrons is the insulator's conduction edge less the channel's. By our own rule, the glass's valence edge passes over one filled level for every 20 anions, which in oxides usually puts it 0.2 to 0.7 eV under the highest, and with nitrogen can put it further. Its conduction edge passes over up to as many empty levels that are spread over fewer than ten atoms.", "run_times": ["r²SCAN and HSE06 on the channel's crystal (4 atoms): 11 s on 16 vCPUs (Intel Xeon).", "melt, quench and vibrations of the glass with PET-MAD, 6 runs (97 atoms): 1,618 to 2,582 s each on 4 vCPUs (AMD EPYC).", "r²SCAN relaxation of the glass in the DFT code, 6 runs (97 atoms): 433 to 887 s each on 16 vCPUs (AMD EPYC, Intel Xeon).", "levels of the glass in the DFT code, once with HSE06 and twice with dielectric-dependent PBE0, 6 runs (97 atoms): 292 to 486 s each on 16 vCPUs (AMD EPYC, Intel Xeon).", "melt and quench of the insulator on the channel with PET-MAD, 10 runs (273 atoms): 710 to 1,673 s each on 16 vCPUs (AMD EPYC, Intel Xeon).", "r²SCAN relaxation of the stack in the DFT code, 10 runs (363 atoms): 516 to 1,423 s each on 16 vCPUs (AMD EPYC, Intel Xeon)."]}